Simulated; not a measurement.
{"formula": "Zr4BiSb", "space_group": "I4mm", "property": "relaxed structure and formation energy", "method": {"name": "r²SCAN", "program": "our DFT code", "known_error": "On compounds other than oxides and halides in our tests, it missed measured formation enthalpies by 0.06 eV per atom and volumes by 1.6% on average. Its competing phases and elements may have used any of our builds. Put on one zero, their energies agreed within 0.13 meV per atom in nine of ten, but about one magnetic run in fifty ended in another state."}, "notes": ["A learned potential took the relaxation's first steps, and DFT finished it. No distortion of lower symmetry was looked for, except any that an order of spins or orbitals brings, so the crystal may be unstable against one.", "The values with spin–orbit coupling rest on a further run, with no atom moved. All the others leave it out. In our tests on six compounds, our DFT code and VASP differed by 0.01 eV per atom on average in the coupling's effect on the formation energy.", "The hull is built from a list of measured and predicted phases of these elements, in the same method. Most of those were relaxed by a learned potential and then loosely by DFT, which in a few left the potential's cell as it was.", "In our tests the cohesive energies of 22 transition metals missed by 0.4 eV per atom on average, and a compound carries its elements' errors in proportion.", "Without spin–orbit coupling, which lowers free atoms of Tl, Pb, Bi and Po, the cohesive energy is too high.", "The states at the Fermi level are averaged over about 0.1 eV.", "A label such as Zr1 counts that element's sites, in the structure's order.", "Our list of phases has no other structure of this formula, so none was compared."], "structure": {"cell": {"a": 4.169, "c": 16.069}, "sites": [["Zr", "2a", 0, 0, 0], ["Zr", "2a", 0, 0, 0.3528], ["Zr", "4b", 0, 0.5, 0.1712], ["Bi", "2a", 0, 0, 0.813], ["Sb", "2a", 0, 0, 0.5352]], "relaxed_in": "r²SCAN", "before_relaxation": {"source": "a calculated one from the Open Quantum Materials Database", "space_group": "I4mm", "cell": {"a": 4.172, "c": 16.099}, "sites": [["Zr", "2a", 0, 0, 0], ["Zr", "2a", 0, 0, 0.3531], ["Zr", "4b", 0, 0.5, 0.1711], ["Bi", "2a", 0, 0, 0.8131], ["Sb", "2a", 0, 0, 0.5351]]}}, "values": {"formation_energy_eV_per_atom": -0.58, "energy_above_hull_meV_per_atom": 0, "cohesive_energy_eV_per_atom": 5.18, "band_gap_eV": 0.0, "states_at_fermi_level_per_eV_per_atom": 0.65, "unenhanced_sommerfeld_coefficient_mJ_per_K2_per_mol_of_atoms": 1.54, "density_g_per_cm3": 8.27, "volume_Å3_per_atom": 23.27, "magnetic_order": "none", "formation_energy_with_spin_orbit_eV_per_atom": -0.563, "band_gap_with_spin_orbit_eV": 0.0, "states_at_fermi_level_with_spin_orbit_per_eV_per_atom": 0.64, "dimensions_of_bonding": 3, "is_polar": true, "nearest_neighbours_Å": {"Zr–Sb": 2.93, "Zr–Zr": 2.95, "Zr–Bi": 3.0}, "neighbours": {"Zr1": "4 Sb at 3.00 Å, 1 Bi at 3.00 Å and 8 Zr (4 at 3.45 and 4 at 3.78 Å)", "Zr2": "1 Sb at 2.93 Å, 4 Bi at 3.02 Å and 8 Zr (4 at 3.59 and 4 at 3.78 Å)", "Zr3": "8 Zr (4 at 2.95, 2 at 3.45 and 2 at 3.59 Å), 2 Sb at 3.02 Å and 2 Bi at 3.09 Å [distorted cuboctahedron]", "Bi": "9 Zr (1 at 3.00, 4 at 3.02 and 4 at 3.09 Å)", "Sb": "9 Zr (1 at 2.93, 4 at 3.00 and 4 at 3.02 Å)"}, "lowest_mixture_of_other_formulas": [{"formula": "Zr2Bi", "space_group": "I4/mmm", "share_of_atoms": 0.5, "formation_energy_eV_per_atom": -0.416, "structure_is_by_analogy": true}, {"formula": "Zr2Sb", "space_group": "I4/mmm", "share_of_atoms": 0.5, "formation_energy_eV_per_atom": -0.745, "structure_is_from": "the Materials Project"}], "energy_above_that_mixture_meV_per_atom": 0}, "notes_on_the_results": {"notes": ["The formation energy is relative to ω-Zr (lower in r²SCAN than its usual form), rhombohedral Bi and rhombohedral Sb.", "The relaxed crystal is itself among the listed phases, one from OQMD.", "No lower state came from starting with parallel or opposed spins. The first, coarse run had moments, which died in the relaxation."]}, "run_times": {"relaxation_and_ground_state": ["The learned potential PET-MAD, first guess at the structure, which DFT may not use (6 atoms): 14 s on 4 vCPUs (AMD EPYC).", "Our DFT code, r²SCAN single point, 15 runs: from 7 s (6 atoms, 243 k-points, light settings) to 34 s (12 atoms, 144 k-points, spin-polarised, light settings) on 4 vCPUs (AMD EPYC), summing to 4.1 min.", "Our DFT code, r²SCAN single point, 2 runs (12 atoms, 144 k-points, spin-polarised, light settings): 17 to 63 s each on 16 vCPUs.", "Our DFT code, r²SCAN relaxation, 2 runs (6 atoms, 400 k-points, spin-polarised, 5 steps): 16 to 21 s each on 16 vCPUs (AMD EPYC).", "Our DFT code, r²SCAN single point with band energies (6 atoms, 400 k-points, bands at 157 k-points): 25 s on 4 vCPUs (AMD EPYC).", "Our DFT code, r²SCAN single point with density of states (6 atoms, 147 k-points, 1,176-point k-mesh for the density of states): 18 s on 4 vCPUs (AMD EPYC).", "Our DFT code, r²SCAN+SOC single point with density of states (6 atoms, 147 k-points, 1,176-point k-mesh for the density of states): 15 s on 16 vCPUs (AMD EPYC).", "Together these used 55 vCPU-minutes."]}}